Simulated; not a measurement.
{"formula": "Y10Sb3Te3", "space_group": "P-62m", "property": "Mössbauer parameters", "of": {"nucleus": "121Sb"}, "method": {"name": "r²SCAN+rVV10", "program": "dft", "known_error": "In our tests its isomer shifts missed 16 measured ones by 0.5 mm/s on average, and its quadrupole couplings missed 83 measured ones of various elements, three of them Sb's, by 10% in the median."}, "notes": ["The parameters are for atoms at rest. Velocities are for the γ ray of 37.13 keV. The coupling is eQVzz, for the ground level's tabulated quadrupole moment Q of −543 mb (Stone, IAEA, INDC(NDS)-0833, 2021).", "The hyperfine field rests on the calculated magnetic order, leaves out its orbital and dipolar parts, and isn't given as a value. At Sb in Pd₂MnSb it was 15% too large (Phys. Rev. C 13, OSTI 7362589).", "The isomer shift is against InSb, from the density at the nucleus by a straight line that is fitted to the measured shifts of 16 sites. In our tests that line put InSb itself at +0.47 mm/s, and not at zero. How well it ranks similar crystals hasn't been tested.", "Spin–orbit coupling is left out, which can move the gradients at and beside Sb and Te. In our tests it moved some heavy elements' by next to nothing, and Bi's in Bi₂Se₃ by over half.", "The gradients are those of the magnetic state, whose order, uneven filling of the orbitals or slight distortion can give a site a gradient or an asymmetry that the structure's symmetry forbids."], "caution": "The crystal's structure or ground state is in some doubt; see the notes after the results.", "structure": {"cell": {"a": 8.997, "c": 6.191}, "sites": [["Y", "3f", 0.252, 0, 0], ["Y", "3g", 0.7473, 0, 0.5], ["Y", "4h", "1/3", "2/3", 0.2491], ["Sb", "3f", 0.6144, 0, 0], ["Te", "3g", 0.3843, 0, 0.5]], "relaxed_in": "r²SCAN+rVV10", "starting_structure": "a calculated one from the Alexandria database"}, "values": {"sites": {"Sb": {"isomer_shift_mm_per_s": 1.82, "quadrupole_coupling_mm_per_s": -1.95, "Vzz_1e21_V_per_m2": 4.45, "asymmetry": 0.36, "Vzz_axis": "along c", "contact_hyperfine_field_T": null}}}, "ground_state": {"method": "r²SCAN+rVV10", "program": "dft", "energy_above_hull_meV_per_atom": 39, "magnetic_order": "antiferromagnetic"}, "notes_on_the_results": {"notes": ["At Sb the calculation gives a contact hyperfine field of zero.", "By Löwdin's projections, Sb's valence shell holds 1.47 s and 3.85 p electrons, of which the p orbital along the axis of Vzz holds 1.28 electrons, and the two across it 1.29 each on average. These counts move charge from anions to cations, so they compare only between sites with like neighbours, and to about 0.03 electron. In our tests an imbalance of under 0.2 electron followed the gradient poorly. In a few test crystals an s electron was worth about −19 mm/s of shift, and a p electron +1.", "The remaining notes are on the crystal's structure and ground state.", "DFT often gives a metal weak moments that the real one lacks, so this one's may not be real."]}, "run_times": {"this_property": ["r²SCAN+rVV10 single point with electric field gradients, 2 runs (32 atoms, spin-polarised): 2.3 min (180 k-points) and 2.7 min (100 k-points) on 16 vCPUs (AMD EPYC).", "r²SCAN+rVV10 single point (32 atoms, 144 k-points, spin-polarised): 4.1 min on 16 vCPUs (AMD EPYC).", "Together these used 2.4 vCPU-hours."]}}